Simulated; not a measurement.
{"material": "amorphous Sb₂₂Ge₇Te₇₁", "family": "selector and phase-change alloys", "design": {"base": "Te", "second": "Sb", "second_percent": 22, "third": "Ge", "third_percent": 7, "fourth": null, "fourth_percent": 0}, "nominal_atomic_percent": {"Ge": 7.0, "Sb": 22.0, "Te": 71.0}, "method": "One cell of this glass, which learned potentials quenched from the melt and DFT then relaxed. One cell's values scatter about the glass's. The melts were cooled under a load, which was chosen to bring six trial glasses near their measured densities. So fast a quench leaves more disorder than a real glass has, and the composition may really crystallise or unmix. VASP then calculated the cells in r²SCAN+rVV10 at one k-point, without spin. A cell counts as relaxed if no force is over 0.15 eV/Å. A learned potential proposes how the ions follow a strain or a field, and directions in which it slides are pinned. That can leave one cell's modulus a fifth too high. The moduli are Voigt's averages, an upper bound. Neighbours are counted within 0.4 Å of the sum of their covalent radii but not across four-membered rings, and their means are over the atoms. The mean bond length averages each kind of bond's median. The formation energy is from the elements' crystals and molecules, whose runs had their own cutoff and k-meshes, with no correction. The electrons' responses are plain r²SCAN's. The spectrum is of independent electrons on a finer mesh, with the empty bands raised by HSE06's shift. Tauc's line is fitted where α is 100,000 to 400,000 per cm. The index is at 1550 nm, from that spectrum alone. The index leaves out the defects' absorption, below the Tauc gap or under 0.25 eV in r²SCAN. A nearly gapless cell's index can be a fifth from the others'.", "check_against_measurements": {"summary": "Against measurements on chalcogenide films and glasses, this method's mean error, and its root-mean-square error in a change, were: density 3% low and 4% (32 cases, and 1 with no value); Young's modulus 14% low and 20% (32 cases); index 7% high and 11% (18 cases); dielectric constant κ 4% high and 24% (8 cases, and 2 with no value); Tauc gap 22% low and 29% (27 cases). Over amorphous materials of all sorts, they were 1% high and 2% for 50 bond lengths, and 1% high and 13% for 53 coordination numbers. Between like materials the Tauc gap did no better than predicting no change. There were too few cases to judge dielectric constant κ. No formation energy or thermal conductivity was compared.", "properties": {"density": {"bar": "met", "least_change_taken_as_resolved": "10%"}, "Young's modulus": {"bar": "missed, with an error in a change of 20%, against a bar of 13% and 44% for predicting no change", "least_change_taken_as_resolved": "22%"}, "refractive index": {"bar": "missed, with an error in a change of 11%, against a bar of 3.5% and 22% for predicting no change", "least_change_taken_as_resolved": "13%"}, "mean bond length": {"bar": "missed, with an error in a change of 2.7% among films, against a bar of 2% and 22% for predicting no change", "least_change_taken_as_resolved": "4%"}, "mean coordination number": {"bar": "missed, with an error in a change of 13% (15% among films), against a bar of 10% and 69% for predicting no change", "least_change_taken_as_resolved": "17%"}}, "failed": {"Tauc gap, between like materials": "an error in a change of 29%, against a bar of 9% and 24% for predicting no change"}}, "atoms_in_the_cell": {"Ge": 7, "Sb": 22, "Te": 71}, "density_g_per_cm3": 5.958, "youngs_modulus_gpa": 20.492, "mean_coordination": 2.7, "mean_bond_length_angstrom": 2.884, "formation_energy_ev_per_atom": 0.046, "bulk_modulus_gpa": 20.308, "shear_modulus_gpa": 7.693, "failures": [], "structure_from_the_learned_potential": {"cubic_cell_side_angstrom": 14.953, "positions_angstrom": {"Ge": [[4.363, 11.71, 8.663], [5.433, 12.516, 0.12], [6.138, 14.176, 11.336], [10.166, 2.728, 3.384], [10.834, 10.284, 7.332], [13.311, 3.726, 12.0], [7.064, 9.355, 6.657]], "Sb": [[12.432, 6.526, 8.746], [5.877, 1.823, 1.959], [2.075, 12.695, 5.004], [14.03, 1.215, 12.913], [8.494, 10.561, 12.239], [9.182, 10.791, 3.696], [1.574, 10.834, 14.559], [8.006, 14.789, 1.661], [0.173, 6.29, 0.512], [6.185, 7.721, 10.208], [1.323, 9.056, 2.956], [2.104, 14.343, 1.431], [10.185, 7.108, 5.164], [3.03, 8.718, 6.794], [0.553, 3.677, 9.16], [8.687, 6.958, 13.841], [12.521, 13.985, 9.59], [3.854, 2.493, 6.643], [3.284, 1.636, 10.854], [12.706, 10.132, 10.95], [8.337, 1.615, 9.346], [13.418, 8.419, 14.45]], "Te": [[13.357, 0.416, 5.332], [0.409, 8.907, 12.455], [1.515, 2.268, 2.748], [6.723, 8.979, 13.797], [0.76, 3.057, 6.256], [12.382, 11.732, 13.629], [4.665, 10.8, 5.863], [10.269, 8.321, 0.962], [9.127, 4.542, 9.298], [2.82, 8.006, 0.181], [5.895, 14.004, 5.508], [5.407, 7.037, 7.556], [13.406, 12.958, 7.01], [4.562, 5.768, 13.191], [0.809, 4.793, 12.066], [3.606, 4.002, 9.337], [3.661, 13.165, 11.198], [14.508, 12.33, 10.904], [13.336, 9.354, 8.174], [14.743, 13.605, 3.486], [0.292, 6.642, 9.17], [10.549, 11.748, 9.833], [4.039, 14.941, 8.115], [7.269, 3.285, 14.864], [4.734, 8.186, 2.29], [3.723, 0.57, 4.223], [3.112, 11.68, 1.999], [9.711, 2.009, 11.859], [4.468, 0.125, 14.804], [7.092, 4.259, 3.549], [7.433, 8.31, 4.134], [6.019, 1.819, 11.691], [12.617, 4.618, 0.589], [6.795, 5.065, 11.615], [6.361, 5.806, 1.256], [12.896, 2.389, 3.046], [7.536, 13.289, 13.316], [6.644, 10.535, 9.596], [12.543, 3.502, 9.516], [14.781, 6.648, 3.234], [1.36, 13.811, 7.582], [7.929, 4.795, 6.816], [4.088, 5.082, 4.683], [6.942, 2.186, 6.298], [9.913, 2.13, 0.578], [12.582, 0.683, 0.856], [14.176, 10.381, 1.484], [3.196, 4.307, 2.086], [0.166, 0.784, 10.186], [9.949, 11.031, 14.752], [4.188, 11.134, 12.991], [1.738, 5.705, 6.182], [11.84, 5.653, 12.998], [0.725, 13.62, 14.021], [10.612, 5.645, 2.282], [3.573, 7.672, 11.242], [9.901, 8.045, 11.492], [2.426, 9.893, 9.256], [11.635, 9.458, 4.536], [11.4, 2.69, 6.45], [11.372, 14.791, 12.511], [0.574, 10.222, 5.482], [7.484, 13.742, 9.188], [12.669, 5.764, 6.06], [9.428, 8.019, 7.845], [11.096, 13.067, 2.979], [6.481, 12.704, 3.038], [9.476, 0.059, 4.065], [1.986, 2.628, 13.421], [8.714, 11.798, 6.275], [10.267, 0.403, 7.63]]}}, "structure_relaxed_by_dft": {"cubic_cell_side_angstrom": 15.056, "positions_angstrom": {"Ge": [[4.376, 11.944, 8.842], [5.432, 12.618, 0.289], [6.157, 14.329, 11.527], [10.413, 2.606, 3.516], [10.896, 10.32, 7.076], [12.279, 3.169, 12.037], [7.011, 9.518, 6.808]], "Sb": [[12.518, 6.645, 8.716], [5.964, 1.732, 2.177], [1.926, 12.759, 4.995], [14.225, 1.113, 13.171], [8.499, 10.751, 12.248], [8.896, 10.737, 3.552], [1.685, 10.755, 14.567], [8.399, 14.766, 1.685], [0.277, 6.224, 0.467], [6.318, 7.86, 10.452], [1.343, 9.035, 2.893], [1.983, 14.525, 1.485], [10.212, 7.09, 5.11], [3.132, 8.887, 6.845], [0.476, 3.721, 9.705], [8.7, 7.045, 14.04], [12.566, 14.114, 9.808], [3.809, 2.737, 6.633], [3.454, 1.777, 10.545], [12.691, 10.122, 10.784], [8.375, 1.702, 9.552], [13.593, 8.303, 14.457]], "Te": [[13.515, 0.473, 5.181], [0.304, 8.935, 12.359], [1.719, 2.363, 2.732], [6.822, 9.208, 13.969], [0.796, 3.15, 6.481], [12.676, 11.767, 13.369], [4.664, 11.027, 5.898], [10.457, 8.198, 1.138], [9.169, 4.708, 9.683], [2.89, 8.078, 0.224], [6.166, 14.504, 5.511], [5.541, 7.274, 7.717], [13.45, 13.241, 7.093], [4.493, 5.677, 13.257], [0.584, 4.922, 12.362], [3.841, 4.236, 9.22], [3.655, 13.33, 11.33], [14.557, 12.276, 10.812], [13.362, 9.458, 7.91], [14.588, 13.591, 3.492], [0.347, 6.647, 9.02], [10.564, 11.732, 9.592], [3.991, 0.134, 8.219], [7.411, 3.229, 0.214], [4.988, 8.293, 2.308], [3.617, 0.64, 4.305], [2.965, 11.754, 1.996], [9.884, 1.855, 12.028], [4.43, 0.108, 0.026], [7.649, 3.625, 3.95], [7.3, 8.318, 4.316], [5.963, 1.844, 11.879], [12.751, 4.568, 0.384], [6.958, 5.198, 12.103], [6.568, 5.919, 1.442], [13.342, 2.511, 2.923], [7.487, 13.439, 13.571], [6.674, 10.659, 9.738], [12.644, 3.609, 9.444], [14.857, 6.666, 3.179], [1.165, 13.921, 7.567], [8.169, 5.008, 7.164], [4.056, 5.178, 4.695], [7.06, 2.361, 6.44], [10.097, 2.019, 0.532], [12.755, 0.656, 0.975], [14.306, 10.309, 1.346], [3.893, 4.152, 2.095], [0.095, 0.727, 10.387], [10.289, 10.962, 14.802], [4.306, 11.279, 13.137], [1.442, 5.841, 6.418], [11.676, 5.608, 13.018], [0.725, 13.818, 14.065], [10.843, 5.59, 2.232], [3.63, 7.64, 11.302], [9.877, 8.225, 11.655], [2.542, 9.996, 9.367], [11.557, 9.496, 4.372], [11.236, 2.904, 6.297], [11.401, 14.284, 12.757], [0.556, 10.242, 5.425], [7.662, 13.943, 9.473], [12.688, 5.861, 6.005], [9.526, 8.138, 7.743], [10.657, 12.918, 1.853], [6.533, 12.883, 3.163], [9.903, 0.025, 4.058], [1.548, 2.725, 13.701], [9.016, 12.021, 6.07], [10.324, 0.598, 7.713]]}}, "run_times": ["melt and quench on a learned NEP in LAMMPS, and an anneal on PET-MAD-S 1.6, 6 runs (100 atoms): 1,802 to 2,299 s each on 4 vCPUs (AMD EPYC).", "r²SCAN+rVV10 relaxation in VASP, 6 runs (100 atoms): 1,012 to 3,919 s each on 16 vCPUs (AMD EPYC, Intel Xeon).", "a step, with no result, 4 runs: 103 to 18,853 s each on 16 vCPUs (AMD EPYC, Intel Xeon).", "r²SCAN+rVV10 elastic constants in VASP, 6 runs (100 atoms): 1,135 to 2,896 s each on 16 vCPUs (AMD EPYC, Intel Xeon).", "HSE06 levels in VASP, 4 runs (100 atoms): 208 to 703 s each on 16 vCPUs (AMD EPYC, Intel Xeon).", "r²SCAN optical spectrum in VASP, 4 runs (100 atoms): 849 to 1,049 s each on 16 vCPUs (AMD EPYC)."]}